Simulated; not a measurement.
{"series": "a molecule that takes the H off one passivated site (at H111, a dangling bond on Si, backed by two Si and one O) in a stack of SiO₂ on Si(001) (model 3), by the molecule", "what_changes": "the molecule", "about": "These values are gathered from the members' own records, and the series may have further members that aren't given here. A pair of members is compared in the methods that have both. The methods disagree on it if two put it in opposite orders, each by more than any stated margin, and it's otherwise too close to tell if one is within that margin. Signs are counted likewise. A percentage is null where the mean size is within the margin. Agreement between methods doesn't show that they're right.", "quantities": [{"quantity": "the barrier from the start, in eV", "methods_and_checks": [{"for": ["HF"], "about": "Plane-wave PAW DFT, with waves that fade out about a cutoff of 510 eV and end at 561, the one k-point (¼, ¼, ¼) and 0.01 eV of Gaussian smearing. A learned potential proposed each route, and r²SCAN and HSE06 each relaxed its ends and its elastic band, unless a member's note says otherwise. The other hybrids are single points on HSE06's path, and the other functionals on r²SCAN's. Each member has its own lowest route, so the partner atoms can differ, as well as what the series changes. A route has a start and an end. Each is this route's own local minimum, with the reactants or the products side by side, and their lowest form can lie well under it. A site alone was relaxed once from the clean stack's structure, with no search for lower forms. Against 10 measured activation energies of H₂'s reaction with dangling bonds and of the H's loss, with zero-point terms, HSE06 was 0.35 eV off on average (16% of their size). That missed our marks, but beat predicting no change between like cases. The others' mean misses were: HISS 0.36 eV (17%), r²SCAN 0.39 eV (18%). At the Si and Ge of a channel, its barriers counted from H₂ in the gas were on average 0.33 eV too low (21%), and its energies to free an H atom 0.48 eV too high (18%). Some of the measured barriers count from H₂ dissolved in the oxide, which could move that first error by 0.1 eV (6%) either way. Those are all in Si, SiGe, SiC or SiO₂, and no other material's, passivant's or step's energy was checked. On SiO₂ on Si(001) (model 3): The disorder of so small a cell leaves a built-in field of about 0.5 V/nm in the film, in HSE06, which shifts its levels with depth."}, {"for": ["H₂"], "about": "Plane-wave PAW DFT, with waves that fade out about a cutoff of 510 eV and end at 561, the one k-point (¼, ¼, ¼) and 0.01 eV of Gaussian smearing. A learned potential proposed each route, and r²SCAN and HSE06 each relaxed its ends and its elastic band, unless a member's note says otherwise. The other hybrids are single points on HSE06's path, and the other functionals on r²SCAN's. Each member has its own lowest route, so the partner atoms can differ, as well as what the series changes. A route has a start and an end. Each is this route's own local minimum, with the reactants or the products side by side, and their lowest form can lie well under it. Against 10 measured activation energies of H₂'s reaction with dangling bonds and of the H's loss, with zero-point terms, HSE06 was 0.35 eV off on average (16% of their size). That missed our marks, but beat predicting no change between like cases. The others' mean misses were: HISS 0.36 eV (17%), r²SCAN 0.39 eV (18%). At the Si and Ge of a channel, its barriers counted from H₂ in the gas were on average 0.33 eV too low (21%), and its energies to free an H atom 0.48 eV too high (18%). Some of the measured barriers count from H₂ dissolved in the oxide, which could move that first error by 0.1 eV (6%) either way. Those are all in Si, SiGe, SiC or SiO₂, and no other material's, passivant's or step's energy was checked. On SiO₂ on Si(001) (model 3): The disorder of so small a cell leaves a built-in field of about 0.5 V/nm in the film, in HSE06, which shifts its levels with depth."}], "members": [{"member": "HF", "note": "In HSE06 and r²SCAN the program warned that an end may lie above its minimum, which would make the barrier from it too low. In r²SCAN the path dips at least 0.05 eV under its end on that side of the top, so the barrier from that dip is higher. In r²SCAN another route's end, with the products placed otherwise, lies 0.63 eV under this one's, so the barrier from there is that much higher.", "HSE06": 1.34, "HISS": 1.44, "r²SCAN": 1.22, "r²SCAN+rVV10": 1.22, "RPBE": 1.19}, {"member": "H₂", "note": "In r²SCAN another route's end, with the products placed otherwise, lies 0.20 eV under this one's, so the barrier from there is that much higher.", "HSE06": 1.44, "HISS": 1.65, "r²SCAN": 1.46, "r²SCAN+rVV10": 1.46, "RPBE": 1.33}], "agreement": {"margin": 0.05, "all methods": {"on_each_member's_sign": {"agree": 2, "disagree": 0}, "on_each_pair's_order": {"agree": 1, "disagree": 0}}, "HISS against HSE06": {"on_each_member's_sign": {"agree": 2, "disagree": 0}, "on_each_pair's_order": {"agree": 1, "disagree": 0}, "mean_difference": 0.155, "mean_absolute_difference_as_percent_of_the_mean_size": 11.2, "mean_absolute_difference_in_changes_between_members_as_percent_of_their_mean_size": 110.0}, "r²SCAN against HSE06": {"on_each_member's_sign": {"agree": 2, "disagree": 0}, "on_each_pair's_order": {"agree": 1, "disagree": 0}, "mean_difference": -0.05, "mean_absolute_difference_as_percent_of_the_mean_size": 5.0, "mean_absolute_difference_in_changes_between_members_as_percent_of_their_mean_size": 140.0}, "r²SCAN+rVV10 against HSE06": {"on_each_member's_sign": {"agree": 2, "disagree": 0}, "on_each_pair's_order": {"agree": 1, "disagree": 0}, "mean_difference": -0.05, "mean_absolute_difference_as_percent_of_the_mean_size": 5.0, "mean_absolute_difference_in_changes_between_members_as_percent_of_their_mean_size": 140.0}, "RPBE against HSE06": {"on_each_member's_sign": {"agree": 2, "disagree": 0}, "on_each_pair's_order": {"agree": 1, "disagree": 0}, "mean_difference": -0.13, "mean_absolute_difference_as_percent_of_the_mean_size": 9.4, "mean_absolute_difference_in_changes_between_members_as_percent_of_their_mean_size": 40.0}}}, {"quantity": "the reverse barrier, in eV", "methods_and_checks": [{"for": ["HF"], "about": "Plane-wave PAW DFT, with waves that fade out about a cutoff of 510 eV and end at 561, the one k-point (¼, ¼, ¼) and 0.01 eV of Gaussian smearing. A learned potential proposed each route, and r²SCAN and HSE06 each relaxed its ends and its elastic band, unless a member's note says otherwise. The other hybrids are single points on HSE06's path, and the other functionals on r²SCAN's. Each member has its own lowest route, so the partner atoms can differ, as well as what the series changes. A route has a start and an end. Each is this route's own local minimum, with the reactants or the products side by side, and their lowest form can lie well under it. A site alone was relaxed once from the clean stack's structure, with no search for lower forms. Against 10 measured activation energies of H₂'s reaction with dangling bonds and of the H's loss, with zero-point terms, HSE06 was 0.35 eV off on average (16% of their size). That missed our marks, but beat predicting no change between like cases. The others' mean misses were: HISS 0.36 eV (17%), r²SCAN 0.39 eV (18%). At the Si and Ge of a channel, its barriers counted from H₂ in the gas were on average 0.33 eV too low (21%), and its energies to free an H atom 0.48 eV too high (18%). Some of the measured barriers count from H₂ dissolved in the oxide, which could move that first error by 0.1 eV (6%) either way. Those are all in Si, SiGe, SiC or SiO₂, and no other material's, passivant's or step's energy was checked. On SiO₂ on Si(001) (model 3): The disorder of so small a cell leaves a built-in field of about 0.5 V/nm in the film, in HSE06, which shifts its levels with depth."}, {"for": ["H₂"], "about": "Plane-wave PAW DFT, with waves that fade out about a cutoff of 510 eV and end at 561, the one k-point (¼, ¼, ¼) and 0.01 eV of Gaussian smearing. A learned potential proposed each route, and r²SCAN and HSE06 each relaxed its ends and its elastic band, unless a member's note says otherwise. The other hybrids are single points on HSE06's path, and the other functionals on r²SCAN's. Each member has its own lowest route, so the partner atoms can differ, as well as what the series changes. A route has a start and an end. Each is this route's own local minimum, with the reactants or the products side by side, and their lowest form can lie well under it. Against 10 measured activation energies of H₂'s reaction with dangling bonds and of the H's loss, with zero-point terms, HSE06 was 0.35 eV off on average (16% of their size). That missed our marks, but beat predicting no change between like cases. The others' mean misses were: HISS 0.36 eV (17%), r²SCAN 0.39 eV (18%). At the Si and Ge of a channel, its barriers counted from H₂ in the gas were on average 0.33 eV too low (21%), and its energies to free an H atom 0.48 eV too high (18%). Some of the measured barriers count from H₂ dissolved in the oxide, which could move that first error by 0.1 eV (6%) either way. Those are all in Si, SiGe, SiC or SiO₂, and no other material's, passivant's or step's energy was checked. On SiO₂ on Si(001) (model 3): The disorder of so small a cell leaves a built-in field of about 0.5 V/nm in the film, in HSE06, which shifts its levels with depth."}], "members": [{"member": "HF", "note": "In HSE06 and r²SCAN the program warned that an end may lie above its minimum, which would make the barrier from it too low. In r²SCAN the path dips at least 0.05 eV under its end on that side of the top, so the barrier from that dip is higher. In r²SCAN another route's end, with the products placed otherwise, lies 0.63 eV under this one's, so the barrier from there is that much higher.", "HSE06": 1.49, "HISS": 1.66, "r²SCAN": 1.47, "r²SCAN+rVV10": 1.45, "RPBE": 1.28}, {"member": "H₂", "note": "In r²SCAN another route's end, with the products placed otherwise, lies 0.20 eV under this one's, so the barrier from there is that much higher.", "HSE06": 1.41, "HISS": 1.54, "r²SCAN": 1.34, "r²SCAN+rVV10": 1.33, "RPBE": 1.34}], "agreement": {"margin": 0.05, "all methods": {"on_each_member's_sign": {"agree": 2, "disagree": 0}, "on_each_pair's_order": {"agree": 0, "disagree": 1}}, "HISS against HSE06": {"on_each_member's_sign": {"agree": 2, "disagree": 0}, "on_each_pair's_order": {"agree": 1, "disagree": 0}, "mean_difference": 0.15, "mean_absolute_difference_as_percent_of_the_mean_size": 10.3, "mean_absolute_difference_in_changes_between_members_as_percent_of_their_mean_size": 50.0}, "r²SCAN against HSE06": {"on_each_member's_sign": {"agree": 2, "disagree": 0}, "on_each_pair's_order": {"agree": 1, "disagree": 0}, "mean_difference": -0.045, "mean_absolute_difference_as_percent_of_the_mean_size": 3.1, "mean_absolute_difference_in_changes_between_members_as_percent_of_their_mean_size": 62.5}, "r²SCAN+rVV10 against HSE06": {"on_each_member's_sign": {"agree": 2, "disagree": 0}, "on_each_pair's_order": {"agree": 1, "disagree": 0}, "mean_difference": -0.06, "mean_absolute_difference_as_percent_of_the_mean_size": 4.1, "mean_absolute_difference_in_changes_between_members_as_percent_of_their_mean_size": 50.0}, "RPBE against HSE06": {"on_each_member's_sign": {"agree": 2, "disagree": 0}, "on_each_pair's_order": {"agree": 0, "disagree": 1}, "mean_difference": -0.14, "mean_absolute_difference_as_percent_of_the_mean_size": 9.7, "mean_absolute_difference_in_changes_between_members_as_percent_of_their_mean_size": 175.0}}}, {"quantity": "the reaction energy, in eV", "methods_and_checks": [{"for": ["HF"], "about": "Plane-wave PAW DFT, with waves that fade out about a cutoff of 510 eV and end at 561, the one k-point (¼, ¼, ¼) and 0.01 eV of Gaussian smearing. A learned potential proposed each route, and r²SCAN and HSE06 each relaxed its ends and its elastic band, unless a member's note says otherwise. The other hybrids are single points on HSE06's path, and the other functionals on r²SCAN's. Each member has its own lowest route, so the partner atoms can differ, as well as what the series changes. A route has a start and an end. Each is this route's own local minimum, with the reactants or the products side by side, and their lowest form can lie well under it. A site alone was relaxed once from the clean stack's structure, with no search for lower forms. Against 10 measured activation energies of H₂'s reaction with dangling bonds and of the H's loss, with zero-point terms, HSE06 was 0.35 eV off on average (16% of their size). That missed our marks, but beat predicting no change between like cases. The others' mean misses were: HISS 0.36 eV (17%), r²SCAN 0.39 eV (18%). At the Si and Ge of a channel, its barriers counted from H₂ in the gas were on average 0.33 eV too low (21%), and its energies to free an H atom 0.48 eV too high (18%). Some of the measured barriers count from H₂ dissolved in the oxide, which could move that first error by 0.1 eV (6%) either way. Those are all in Si, SiGe, SiC or SiO₂, and no other material's, passivant's or step's energy was checked. On SiO₂ on Si(001) (model 3): The disorder of so small a cell leaves a built-in field of about 0.5 V/nm in the film, in HSE06, which shifts its levels with depth."}, {"for": ["H₂"], "about": "Plane-wave PAW DFT, with waves that fade out about a cutoff of 510 eV and end at 561, the one k-point (¼, ¼, ¼) and 0.01 eV of Gaussian smearing. A learned potential proposed each route, and r²SCAN and HSE06 each relaxed its ends and its elastic band, unless a member's note says otherwise. The other hybrids are single points on HSE06's path, and the other functionals on r²SCAN's. Each member has its own lowest route, so the partner atoms can differ, as well as what the series changes. A route has a start and an end. Each is this route's own local minimum, with the reactants or the products side by side, and their lowest form can lie well under it. Against 10 measured activation energies of H₂'s reaction with dangling bonds and of the H's loss, with zero-point terms, HSE06 was 0.35 eV off on average (16% of their size). That missed our marks, but beat predicting no change between like cases. The others' mean misses were: HISS 0.36 eV (17%), r²SCAN 0.39 eV (18%). At the Si and Ge of a channel, its barriers counted from H₂ in the gas were on average 0.33 eV too low (21%), and its energies to free an H atom 0.48 eV too high (18%). Some of the measured barriers count from H₂ dissolved in the oxide, which could move that first error by 0.1 eV (6%) either way. Those are all in Si, SiGe, SiC or SiO₂, and no other material's, passivant's or step's energy was checked. On SiO₂ on Si(001) (model 3): The disorder of so small a cell leaves a built-in field of about 0.5 V/nm in the film, in HSE06, which shifts its levels with depth."}], "members": [{"member": "HF", "note": "In HSE06 and r²SCAN the program warned that an end may lie above its minimum, which would make the barrier from it too low. In r²SCAN the path dips at least 0.05 eV under its end on that side of the top, so the barrier from that dip is higher. In r²SCAN another route's end, with the products placed otherwise, lies 0.63 eV under this one's, so the barrier from there is that much higher.", "HSE06": -0.15, "HISS": -0.22, "r²SCAN": -0.24, "r²SCAN+rVV10": -0.24, "RPBE": -0.09}, {"member": "H₂", "note": "In r²SCAN another route's end, with the products placed otherwise, lies 0.20 eV under this one's, so the barrier from there is that much higher.", "HSE06": 0.03, "HISS": 0.11, "r²SCAN": 0.13, "r²SCAN+rVV10": 0.13, "RPBE": -0.01}], "agreement": {"margin": 0.05, "all methods": {"on_each_member's_sign": {"agree": 1, "disagree": 0, "too_close_to_tell": 1}, "on_each_pair's_order": {"agree": 1, "disagree": 0}}, "HISS against HSE06": {"on_each_member's_sign": {"agree": 1, "disagree": 0, "too_close_to_tell": 1}, "on_each_pair's_order": {"agree": 1, "disagree": 0}, "mean_difference": 0.005, "mean_absolute_difference_as_percent_of_the_mean_size": 83.3, "mean_absolute_difference_in_changes_between_members_as_percent_of_their_mean_size": 83.3}, "r²SCAN against HSE06": {"on_each_member's_sign": {"agree": 1, "disagree": 0, "too_close_to_tell": 1}, "on_each_pair's_order": {"agree": 1, "disagree": 0}, "mean_difference": 0.005, "mean_absolute_difference_as_percent_of_the_mean_size": 105.6, "mean_absolute_difference_in_changes_between_members_as_percent_of_their_mean_size": 105.6}, "r²SCAN+rVV10 against HSE06": {"on_each_member's_sign": {"agree": 1, "disagree": 0, "too_close_to_tell": 1}, "on_each_pair's_order": {"agree": 1, "disagree": 0}, "mean_difference": 0.005, "mean_absolute_difference_as_percent_of_the_mean_size": 105.6, "mean_absolute_difference_in_changes_between_members_as_percent_of_their_mean_size": 105.6}, "RPBE against HSE06": {"on_each_member's_sign": {"agree": 1, "disagree": 0, "too_close_to_tell": 1}, "on_each_pair's_order": {"agree": 1, "disagree": 0}, "mean_difference": 0.01, "mean_absolute_difference_as_percent_of_the_mean_size": 55.6, "mean_absolute_difference_in_changes_between_members_as_percent_of_their_mean_size": 55.6}}}, {"quantity": "the top's height over the separated reactants, with the site neutral, any molecule in the gas and any carrier at the band edge of Si, in eV", "methods_and_checks": [{"for": ["HF"], "about": "Plane-wave PAW DFT, with waves that fade out about a cutoff of 510 eV and end at 561, the one k-point (¼, ¼, ¼) and 0.01 eV of Gaussian smearing. A learned potential proposed each route, and r²SCAN and HSE06 each relaxed its ends and its elastic band, unless a member's note says otherwise. The other hybrids are single points on HSE06's path, and the other functionals on r²SCAN's. Each member has its own lowest route, so the partner atoms can differ, as well as what the series changes. A route has a start and an end. Each is this route's own local minimum, with the reactants or the products side by side, and their lowest form can lie well under it. A site alone was relaxed once from the clean stack's structure, with no search for lower forms. Against 10 measured activation energies of H₂'s reaction with dangling bonds and of the H's loss, with zero-point terms, HSE06 was 0.35 eV off on average (16% of their size). That missed our marks, but beat predicting no change between like cases. The others' mean misses were: HISS 0.36 eV (17%), r²SCAN 0.39 eV (18%). At the Si and Ge of a channel, its barriers counted from H₂ in the gas were on average 0.33 eV too low (21%), and its energies to free an H atom 0.48 eV too high (18%). Some of the measured barriers count from H₂ dissolved in the oxide, which could move that first error by 0.1 eV (6%) either way. Those are all in Si, SiGe, SiC or SiO₂, and no other material's, passivant's or step's energy was checked. On SiO₂ on Si(001) (model 3): The disorder of so small a cell leaves a built-in field of about 0.5 V/nm in the film, in HSE06, which shifts its levels with depth."}, {"for": ["H₂"], "about": "Plane-wave PAW DFT, with waves that fade out about a cutoff of 510 eV and end at 561, the one k-point (¼, ¼, ¼) and 0.01 eV of Gaussian smearing. A learned potential proposed each route, and r²SCAN and HSE06 each relaxed its ends and its elastic band, unless a member's note says otherwise. The other hybrids are single points on HSE06's path, and the other functionals on r²SCAN's. Each member has its own lowest route, so the partner atoms can differ, as well as what the series changes. A route has a start and an end. Each is this route's own local minimum, with the reactants or the products side by side, and their lowest form can lie well under it. Against 10 measured activation energies of H₂'s reaction with dangling bonds and of the H's loss, with zero-point terms, HSE06 was 0.35 eV off on average (16% of their size). That missed our marks, but beat predicting no change between like cases. The others' mean misses were: HISS 0.36 eV (17%), r²SCAN 0.39 eV (18%). At the Si and Ge of a channel, its barriers counted from H₂ in the gas were on average 0.33 eV too low (21%), and its energies to free an H atom 0.48 eV too high (18%). Some of the measured barriers count from H₂ dissolved in the oxide, which could move that first error by 0.1 eV (6%) either way. Those are all in Si, SiGe, SiC or SiO₂, and no other material's, passivant's or step's energy was checked. On SiO₂ on Si(001) (model 3): The disorder of so small a cell leaves a built-in field of about 0.5 V/nm in the film, in HSE06, which shifts its levels with depth."}], "members": [{"member": "HF", "note": "In HSE06 and r²SCAN the program warned that an end may lie above its minimum, which would make the barrier from it too low. In r²SCAN the path dips at least 0.05 eV under its end on that side of the top, so the barrier from that dip is higher. In r²SCAN another route's end, with the products placed otherwise, lies 0.63 eV under this one's, so the barrier from there is that much higher.", "HSE06": 1.57, "HISS": 1.65, "r²SCAN": 1.22, "r²SCAN+rVV10": 1.05, "RPBE": 1.77}, {"member": "H₂", "note": "In r²SCAN another route's end, with the products placed otherwise, lies 0.20 eV under this one's, so the barrier from there is that much higher.", "HSE06": 2.24, "HISS": 2.39, "r²SCAN": 2.2, "r²SCAN+rVV10": 2.1, "RPBE": 2.44}], "agreement": {"margin": 0.05, "all methods": {"on_each_member's_sign": {"agree": 2, "disagree": 0}, "on_each_pair's_order": {"agree": 1, "disagree": 0}}, "HISS against HSE06": {"on_each_member's_sign": {"agree": 2, "disagree": 0}, "on_each_pair's_order": {"agree": 1, "disagree": 0}, "mean_difference": 0.115, "mean_absolute_difference_as_percent_of_the_mean_size": 6.0, "mean_absolute_difference_in_changes_between_members_as_percent_of_their_mean_size": 10.4}, "r²SCAN against HSE06": {"on_each_member's_sign": {"agree": 2, "disagree": 0}, "on_each_pair's_order": {"agree": 1, "disagree": 0}, "mean_difference": -0.195, "mean_absolute_difference_as_percent_of_the_mean_size": 10.2, "mean_absolute_difference_in_changes_between_members_as_percent_of_their_mean_size": 46.3}, "r²SCAN+rVV10 against HSE06": {"on_each_member's_sign": {"agree": 2, "disagree": 0}, "on_each_pair's_order": {"agree": 1, "disagree": 0}, "mean_difference": -0.33, "mean_absolute_difference_as_percent_of_the_mean_size": 17.3, "mean_absolute_difference_in_changes_between_members_as_percent_of_their_mean_size": 56.7}, "RPBE against HSE06": {"on_each_member's_sign": {"agree": 2, "disagree": 0}, "on_each_pair's_order": {"agree": 1, "disagree": 0}, "mean_difference": 0.2, "mean_absolute_difference_as_percent_of_the_mean_size": 10.5, "mean_absolute_difference_in_changes_between_members_as_percent_of_their_mean_size": 0.0}}}]}